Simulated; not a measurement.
{"formula": "La2MnGaO6", "space_group": "P2_1/c", "property": "Bader charges", "method": {"name": "r²SCAN+U (U = 1.7 eV on Mn), with Bader's analysis of the density", "program": "our DFT code", "known_error": "In our tests on over 100 crystals, our DFT code's and VASP's mean charges of an element differed by 0.01 e in the median, and by about 0.3 e at most, in perchlorates, where our DFT code's match a calculation with all the electrons."}, "notes": ["A Bader charge is not an oxidation state: in a salt it's usually smaller, and in an alloy it also counts how the atoms share the space.", "Our own script averages the atoms' charges, and gives any maximum of the density on a bond between two like atoms of a non-metal or metalloid to those atoms.", "The remaining notes are on the crystal's structure and ground state.", "In our tests on oxides, the gap in r²SCAN with a U missed measured ones by 0.5 eV on average, and was about as often too wide as too narrow.", "r²SCAN+U can choose the wrong magnetic order, or give one to a crystal that really has none."], "values": {"mean_charges_e": {"La": 2.15, "Mn": 1.81, "Ga": 1.99, "O": -1.35}, "mean_basin_volumes_Å3": {"La": 17.4, "Mn": 7.6, "Ga": 6.8, "O": 11.9}}, "structure": {"cell": {"a": 5.471, "b": 5.462, "c": 9.683, "beta": 123.35}, "sites": [["La", "4e", 0.2407, 0.0257, 0.7483], ["Mn", "2a", 0, 0, 0], ["Ga", "2d", 0.5, 0, 0.5], ["O", "4e", 0.1763, 0.2247, 0.4603], ["O", "4e", 0.2319, 0.717, 0.4582], ["O", "4e", 0.3406, 0.0111, 0.2659]], "relaxed_in": "r²SCAN+U (U = 1.7 eV on Mn)", "starting_structure": "a calculated one from the Materials Project"}, "ground_state": {"method": "r²SCAN+U", "program": "our DFT code", "energy_above_hull_meV_per_atom": 15, "magnetic_order": "ferromagnetic"}, "notes_on_the_results": {"notes": ["The remaining notes are on the crystal's structure and ground state.", "The gap depends on the magnetic order: on the k-points of the final runs in r²SCAN+U, an order with opposed spins at +1.0 meV per Mn has a gap about 0.4 eV wider than the given order's."]}, "run_times": {"this_property": ["Our DFT code, r²SCAN+U single point with Bader charges (20 atoms, 160 k-points, spin-polarised): 29 s on 16 vCPUs (AMD EPYC)."]}}